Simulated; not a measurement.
{"formula": "Hf2CuGa3", "space_group": "Cm", "property": "orbital make-up of the electronic states", "method": {"name": "r²SCAN, with Löwdin's projections of the states", "program": "our DFT code", "known_error": "In our tests on 61 crystals, our DFT code and VASP agreed within 0.05 eV on a centre and 1 point on a share nine times in ten, but another choice of orbitals often changes a share by 10 to 60% of itself, and typically moves a centre by 0.1 eV, or by 0.3 for an early metal's d and 0.7 for a metal's p."}, "notes": ["Our DFT code projects the states on free atoms' orbitals, made orthogonal by Löwdin's method, and our own script averages over energy, so counts and shares are approximate.", "A shell's centre is the mean energy of the middle 80% of its filled states, over all its element's atoms, and its marks are the means around their 10% and 90% points. Its count includes its share of the bonds, so a formally empty shell has one too.", "Energies are from the Fermi level, and states are counted down to −12 eV, or −17 for Hf 5d, Ga 4s and Ga 4p. A shell may have gaps between its marks, so its centre is a mean and needn't be a level. Weight in a distant band can pull a mark far out, and the centre too.", "Densities of states are of both spins, and are converged to about 5%, except beside narrow peaks and in dips. Those at the Fermi level are averaged over about 0.1 eV, so beside a steep edge they take in its tail.", "The rest of the states lies in shells that aren't named, such as most elements' outer s, or in no orbital, as between the atoms. Most metals' empty p shells aren't projected on, so their neighbours' counts and shares take in part of that weight.", "These states are calculated without spin–orbit coupling, which would split Hf 5d."], "caution": "The crystal's structure or ground state is in some doubt; see the notes after the results.", "structure": {"cell": {"a": 9.849, "b": 4.072, "c": 6.477, "beta": 130.9}, "sites": [["Hf", "2a", 0, 0, 0], ["Hf", "2a", 0.0971, 0, 0.6017], ["Cu", "2a", 0.3816, 0, 0.1953], ["Ga", "2a", 0.388, 0, 0.5972], ["Ga", "2a", 0.6946, 0, 0.4135], ["Ga", "2a", 0.7198, 0, 0.0149]], "relaxed_in": "r²SCAN", "starting_structure": "a calculated one from the Materials Project"}, "values": {"filled_shells": {"Hf 5d": {"electrons_per_atom": 3.1, "centre_eV": -2.28, "lower_mark_eV": -6.6, "upper_mark_eV": -0.4}, "Cu 3d": {"electrons_per_atom": 9.6, "centre_eV": -3.7, "lower_mark_eV": -4.4, "upper_mark_eV": -2.6}, "Ga 4s": {"electrons_per_atom": 1.0, "centre_eV": -7.39, "lower_mark_eV": -10.2, "upper_mark_eV": -3.0}, "Ga 4p": {"electrons_per_atom": 2.4, "centre_eV": -3.57, "lower_mark_eV": -8.0, "upper_mark_eV": -1.0}}, "states_at_the_fermi_level_per_eV_per_atom": 0.33, "mean_states_per_eV_per_atom_in_ranges_from_the_fermi_level": {"−1.5 to 0 eV": 0.53, "−0.3 to 0 eV": 0.38, "0 to 0.3 eV": 0.33, "0 to 1.5 eV": 0.33}, "shares_at_the_fermi_level_percent": {"Hf 5d": 66, "Ga 4p": 21, "Cu 3d": 5, "Ga 4s": 2, "the rest": 6}, "states_at_the_fermi_level_per_eV_per_atom_of_its_element": {"Hf 5d": 0.66, "Cu 3d": 0.11, "Ga 4s": 0.015, "Ga 4p": 0.14}}, "ground_state": {"method": "r²SCAN", "program": "our DFT code", "energy_above_hull_meV_per_atom": 0, "magnetic_order": "none"}, "notes_on_the_results": {"notes": ["Within 1.5 eV of the Fermi level the density of states, per eV and atom and averaged over about 0.1 eV, is highest (0.76) at −0.70 eV. Within 1.5 eV of the Fermi level it is lowest (0.28) at +1.20 eV.", "The remaining notes are on the crystal's structure and ground state.", "Learned potentials relaxed some other structures of this formula and put them higher, and DFT didn't calculate them, so one may still be lower."]}, "run_times": {"this_property": ["Our DFT code, r²SCAN single point with density of states (6 atoms, 10×10×10 k-mesh, 18×18×18 k-mesh for the density of states): 70 s on 16 vCPUs (AMD EPYC)."]}}